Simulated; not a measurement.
{"reaction": "Y(NMe2)3 → YH(NMe2)2 + MeN=CH2", "what": "β-Hydride elimination from NMe2 in tris(dimethylamido)yttrium, in the gas", "ligands": {"NMe2": "dimethylamido"}, "about": "Each species is calculated as one uncharged molecule in vacuum, in its lowest form found, whatever its form in a real solid, liquid or vapour. Molecules are chosen to fill series, and some have never been made.", "series": ["β-Hydride elimination from NMe2 in M(NMe2)3, in the gas", "β-Hydride elimination from X in YX3, in the gas"], "method": {"program": "The DFT code, in Gaussian basis sets, with all electrons and scalar relativity (X2C).", "structures": "Shapes, conformers and spins were searched with the learned potential OrbMol-v2. The lowest few of each spin were then relaxed in PBE0-D3(BJ), which also gave the harmonic vibrations. That used x2c-TZVPPall on C and H, and the energies' basis on other atoms.", "energies": "Single points on those structures, each with a search for lower electronic states, in x2c-TZVPPall (quadruple zeta from K on) with added diffuse functions, and with no counterpoise correction. Open shells are unrestricted, and so is a singlet where that lowers it. Each species has the spin that is lowest in ωB97M-V, which is the main method. ωB97M(2) is a double hybrid.", "CCSD(T)": "On restricted Hartree–Fock orbitals, in x2c-TZVPPall, plus MP2's change on going to x2c-QZVPPall with added diffuse functions. Hf to Hg instead have cc-pwCVTZ-PP and cc-pwCVQZ-PP, with core potentials. The valence is correlated, with any shells just under it, and the rest is frozen. It isn't extrapolated to a complete basis.", "thermal_terms": "An ideal gas at 1 bar, of rigid rotors with PBE0-D3(BJ)'s unscaled harmonic vibrations. The entropy of modes under about 100 cm⁻¹ is damped by Grimme's formula. Only one conformer counts, so entropies and free energies of floppy molecules are rough. All the methods share these terms, and the spin–orbit shift.", "charges_and_bond_orders": "Intrinsic charges and spin populations come from the DFT code's own form of intrinsic atomic orbitals, and bond orders are Wiberg–Mayer indices in similar orbitals.", "spin_orbit_coupling": "Its shift is that of self-consistent two-component PBE0, in a triple-zeta basis with spin–orbit core potentials on heavy atoms. A light degenerate radical has its first-order lowering instead, and a free F, Cl or Br atom has its hydride's shift plus that lowering (an atom's from the DFT code's built-in PBE atom)."}, "check_against_measurements": "This kind of step is unchecked, as the check had no such case. On 16 measured enthalpies of reductive elimination (of H2, CH4, SiH4 or a halogen, mostly from groups 13 and 14), ωB97M-V is off by a mean of 11 kJ/mol (3.7%), and passes the marks that were set beforehand.", "check_of_the_search": "Of 139 random reactions that were searched again, with 2.5 times the effort and other random starts, 0 of 263 species and 2 of 32 saddles came out over 4 kJ/mol lower. The largest fall in a barrier was 41 kJ/mol (13%). The reaction enthalpies moved by a mean of 0.1 kJ/mol (0.04%). That leaves out 1 whose repeat hadn't ended.", "products_less_reactants": {"enthalpy_at_298_K_kJ_per_mol": {"ωB97M-V": 183.2, "PBE0-D3(BJ)": 197.0, "r²SCAN-D4": 191.9, "ωB97M(2)": 187.6, "CCSD(T)": 187.4}, "agreement": "The 5 values agree on its sign. They span 14 kJ/mol, or 8% of ωB97M-V's.", "its_parts_kJ_per_mol": {"ωB97M-V electronic energy": 202.8, "spin–orbit shift": 0.0, "PBE0-D3(BJ) zero-point energy": -20.3, "heating to 298 K": 0.7}, "PBE0-D3(BJ)_entropy_at_298_K_J_per_mol_K": 175, "ωB97M-V_Gibbs_energy_at_1_bar_kJ_per_mol": {"298 K": 131, "500 K": 93, "700 K": 56}, "D3(BJ)_dispersion's_part_of_PBE0's_value_kJ_per_mol": 13.4}, "barrier": {"path": "One step, in the reactant's spin, in which a hydrogen moves from the ligand's β carbon to the centre, through a four-membered ring. No other mechanism was searched, and one may be faster.", "search": "It's the lowest found in 32 tries with the learned potential OrbMol-v2, refined in PBE0-D3(BJ). It was followed downhill to both sides in PBE0-D3(BJ) too.", "check_against_measurements": "This reaction counts as unchecked, as the check had too few cases like it. A check on 9 measured activation energies (of β-hydride elimination from alkyls of B, Al and Ga, and of the decay of SiH4, Si2H6 and GeH4) missed its marks, as only 5 gave a saddle in PBE0. With ωB97M-V added for such saddles, 9 of the same cases give one, and ωB97M-V is off by a mean of 10 kJ/mol (6.3%), and most on Si2H6, whose saddle lies under its products. Its changes between like molecules are 83% off, and too few are clear for a verdict.", "notes": ["In enthalpy the saddle lies below the separate products, so parting those takes more than this barrier."], "from_the_separate_reactants_to_the_saddle_without_tunnelling": {"enthalpy_at_298_K_kJ_per_mol": {"ωB97M-V": 99.6, "PBE0-D3(BJ)": 106.9, "r²SCAN-D4": 96.0, "ωB97M(2)": 102.9, "CCSD(T)": 100.7}, "agreement": "The 5 values agree on its sign. They span 11 kJ/mol, or 11% of ωB97M-V's.", "its_parts_kJ_per_mol": {"ωB97M-V electronic energy": 116.6, "spin–orbit shift": 0.0, "PBE0-D3(BJ) zero-point energy": -16.3, "heating to 298 K": -0.7}, "PBE0-D3(BJ)_entropy_at_298_K_J_per_mol_K": 8, "ωB97M-V_Gibbs_energy_at_1_bar_kJ_per_mol": {"298 K": 97, "500 K": 96, "700 K": 95}, "D3(BJ)_dispersion's_part_of_PBE0's_value_kJ_per_mol": -1.2}, "saddle_in_PBE0-D3(BJ)": {"imaginary_wavenumber_cm⁻¹": 184, "breaking": [{"bond": "C–H", "length_Å": 2.229, "order": 0.15}, {"bond": "Y–N", "length_Å": 2.404, "order": 0.38}], "forming": [{"bond": "Y–H", "length_Å": 2.082, "order": 0.61}], "moving_hydrogen's_intrinsic_charge_e": -0.38, "centre's_intrinsic_charge_e": 1.13, "atoms_Å": "Y 0.000 0.000 0.000; C -2.660 0.763 1.883; N -2.078 1.055 0.590; C -2.669 0.609 -0.455; H -2.826 1.701 2.415; H -3.610 0.224 1.801; H -1.963 0.173 2.485; H -3.618 0.072 -0.419; H -1.422 -1.161 -0.983; H -2.303 0.883 -1.440; C 0.019 -1.871 2.397; N 0.743 -0.748 1.867; C 1.833 -0.362 2.716; H -0.437 -1.661 3.380; H -0.801 -2.165 1.723; H 0.649 -2.765 2.526; H 2.373 0.492 2.293; H 2.567 -1.172 2.855; H 1.497 -0.066 3.724; C 0.835 1.305 -2.619; N 1.250 1.213 -1.245; C 2.431 1.986 -0.989; H -0.066 0.698 -2.800; H 1.599 0.934 -3.322; H 0.595 2.337 -2.924; H 2.730 1.906 0.061; H 3.290 1.654 -1.595; H 2.288 3.057 -1.206"}}, "rates": {"method": "Transition-state theory for this one path, with no tunnelling or recrossing. It's capped where the step or its reverse would outrun the collisions of hard spheres 5 Å across. It's the forward rate alone, in the high-pressure limit, so a small molecule at a reactor's pressure can be far slower, and a surface far faster. The rates aren't checked against measurements, and an error of 10 kJ/mol changes one 8-fold at 300 °C. The methods share their entropies, whose error can be tenfold too, and isn't in the spread.", "200 °C": {"log10_of_the_rate_per_s": {"ωB97M-V": -1.0, "PBE0-D3(BJ)": -2.6, "r²SCAN-D4": -2.0, "ωB97M(2)": -1.5, "CCSD(T)": -1.5}, "spread_across_methods_in_powers_of_ten": 1.5, "in_ωB97M-V": {"set_by": "the products' parting", "ΔH_kJ_per_mol": 182, "log10_of_the_prefactor_of_exp(−ΔH/RT)_per_s": 19.1}}, "300 °C": {"log10_of_the_rate_per_s": {"ωB97M-V": 2.5, "PBE0-D3(BJ)": 1.3, "r²SCAN-D4": 1.7, "ωB97M(2)": 2.1, "CCSD(T)": 2.1}, "spread_across_methods_in_powers_of_ten": 1.3, "in_ωB97M-V": {"set_by": "the products' parting", "ΔH_kJ_per_mol": 182, "log10_of_the_prefactor_of_exp(−ΔH/RT)_per_s": 19.1}}, "400 °C": {"log10_of_the_rate_per_s": {"ωB97M-V": 5.0, "PBE0-D3(BJ)": 3.9, "r²SCAN-D4": 4.3, "ωB97M(2)": 4.7, "CCSD(T)": 4.7}, "spread_across_methods_in_powers_of_ten": 1.1, "in_ωB97M-V": {"set_by": "the products' parting", "ΔH_kJ_per_mol": 181, "log10_of_the_prefactor_of_exp(−ΔH/RT)_per_s": 19.1}}}, "species": [{"species": "Y(NMe2)3", "name": "tris(dimethylamido)yttrium", "formula": "C6H18N3Y", "spin": "singlet", "starts_relaxed": {"by the learned potential": 32, "by DFT, until clearly higher": 1}, "in_PBE0-D3(BJ)": {"bonds_to_the_centre": [{"ligand": "NMe2", "count": 3, "distances_Å": {"Y–N": 2.154}, "bond_order": 0.89, "relaxed_force_constant_N_per_m": 215, "ligand's_intrinsic_charge_e": -0.42}], "angles_degrees": {"N–Y–N": [120]}, "centre's_charge_e": {"intrinsic": 1.27, "Bader": 2.08}, "dipole_moment_D": 0.42, "highest_filled_level_eV": -5.44, "orbital_gap_eV": 4.24, "zero_point_energy_kJ_per_mol": 634.8, "entropy_at_298_K_J_per_mol_K": 525, "strongest_harmonic_infrared_bands_[cm⁻¹,km/mol]": [[975, 390], [1209, 173], [2944, 908], [2968, 361], [3037, 180]], "atoms_Å": "Y 0.000 0.000 0.000; C -3.161 -0.317 0.904; N -2.152 -0.033 -0.080; C -2.758 0.296 -1.346; H -3.844 0.535 1.057; H -3.791 -1.177 0.625; H -2.713 -0.544 1.876; H -3.384 -0.521 -1.738; H -1.997 0.501 -2.111; H -3.401 1.189 -1.290; C 0.235 -1.444 2.709; N 1.023 -0.693 1.764; C 2.375 -0.550 2.233; H 0.172 -0.955 3.694; H -0.795 -1.576 2.352; H 0.638 -2.455 2.882; H 2.978 0.033 1.531; H 2.878 -1.522 2.367; H 2.425 -0.035 3.205; C 0.723 1.732 -2.718; N 1.115 0.939 -1.584; C 2.547 0.784 -1.543; H -0.361 1.875 -2.745; H 1.017 1.271 -3.674; H 1.179 2.735 -2.701; H 2.856 0.167 -0.688; H 2.942 0.290 -2.445; H 3.077 1.746 -1.450"}}, {"species": "YH(NMe2)2", "name": "bis(dimethylamido)hydridoyttrium", "formula": "C4H13N2Y", "spin": "singlet", "starts_relaxed": {"by the learned potential": 32, "by DFT, until clearly higher": 1}, "in_PBE0-D3(BJ)": {"bonds_to_the_centre": [{"ligand": "H", "count": 1, "distances_Å": {"Y–H": 2.027}, "bond_order": 0.79, "relaxed_force_constant_N_per_m": 110, "ligand's_intrinsic_charge_e": -0.44}, {"ligand": "NMe2", "count": 2, "distances_Å": {"Y–N": 2.125}, "bond_order": 0.95, "relaxed_force_constant_N_per_m": 237, "ligand's_intrinsic_charge_e": -0.39}], "angles_degrees": {"H–Y–N": [119], "N–Y–N": [121]}, "centre's_charge_e": {"intrinsic": 1.21, "Bader": 2.04}, "dipole_moment_D": 1.97, "highest_filled_level_eV": -5.85, "orbital_gap_eV": 4.53, "zero_point_energy_kJ_per_mol": 435.3, "entropy_at_298_K_J_per_mol_K": 440, "strongest_harmonic_infrared_bands_[cm⁻¹,km/mol]": [[542, 261], [971, 247], [1379, 554], [2951, 386], [2985, 213]], "atoms_Å": "Y 0.000 0.000 0.000; H -1.077 1.530 0.779; C 0.505 1.427 -2.626; N 0.797 0.181 -1.962; C 1.585 -0.697 -2.782; H 1.415 1.988 -2.887; H -0.099 2.083 -1.982; H -0.064 1.285 -3.557; H 1.792 -1.637 -2.260; H 2.556 -0.254 -3.055; H 1.078 -0.953 -3.725; C 1.003 -2.985 0.912; N 0.308 -1.753 1.162; C -0.295 -1.726 2.471; H 1.456 -2.983 -0.085; H 0.335 -3.859 0.965; H 1.813 -3.161 1.637; H -1.036 -2.527 2.610; H -0.820 -0.774 2.643; H 0.446 -1.829 3.278"}}, {"species": "MeN=CH2", "name": "N-methylmethanimine", "formula": "C2H5N", "smiles": "C=NC", "spin": "singlet"}], "run_times": ["search over shapes, conformers and spins, with the learned potential OrbMol-v2, 3 runs (8 to 28 atoms): 23 to 278 s each on 4 vCPUs (AMD EPYC).", "PBE0-D3(BJ) relaxations and vibrations, in the DFT code (28 atoms): 304 s on 16 vCPUs (AMD EPYC).", "single points in four functionals, with PBE0's charges and bond orders, in the DFT code, 2 runs (28 atoms): 157 to 166 s each on 16 vCPUs (AMD EPYC).", "PBE0-D3(BJ) relaxations and vibrations, in the DFT code (20 atoms): 210 s on 8 vCPUs (AMD EPYC).", "single points in four functionals, with PBE0's charges and bond orders, in the DFT code (20 atoms): 170 s on 8 vCPUs (AMD EPYC).", "PBE0-D3(BJ) relaxations and vibrations, in the DFT code (8 atoms): 34 s on 4 vCPUs (AMD EPYC).", "single points in four functionals, with PBE0's charges and bond orders, in the DFT code (8 atoms): 23 s on 4 vCPUs (AMD EPYC).", "PBE0 single points without and with spin–orbit coupling, in the DFT code, 3 runs (20 to 28 atoms): 13 to 36 s each on 8 vCPUs (AMD EPYC, Intel Xeon).", "CCSD(T) in a triple-zeta basis, and MP2 in a quadruple-zeta one, in the DFT code, 2 runs (28 atoms): 39 to 44 s each on one H200.", "CCSD(T) in a triple-zeta basis, and MP2 in a quadruple-zeta one, in the DFT code (20 atoms): 430 s on 16 vCPUs (AMD EPYC).", "PBE0 single points without and with spin–orbit coupling, in the DFT code (8 atoms): 4 s on 4 vCPUs (AMD EPYC).", "CCSD(T) in a triple-zeta basis, and MP2 in a quadruple-zeta one, in the DFT code (8 atoms): 6 s on 8 vCPUs (AMD EPYC).", "search for the saddle point, with the learned potential OrbMol-v2 (28 atoms): 794 s on 4 vCPUs (AMD EPYC).", "PBE0-D3(BJ) saddle search and vibrations, in the DFT code (28 atoms): 883 s on 16 vCPUs (AMD EPYC)."]}